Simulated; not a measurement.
{"material": "amorphous ZnSnO₃", "defect": "interstitial Co", "method": "These results are calculated by density functional theory, in the hybrid HSE06 unless a key names another functional. The film is modelled by 6 periodic cells, with no surface, which were chosen from 8 for a low energy and a wide gap. First the learned potential PET-MAD-S 1.6 quenched them from the melt at about 60 K/ps, with springs to keep hot anions from pairing. r²SCAN then aged each by keeping whichever of over 100 local disturbances lowered it, and r²SCAN+rVV10 relaxed it to zero stress. Plain r²SCAN then relaxed its atoms once more. Each site is a random hollow of a cell. The film only relaxes about the defect, and isn't melted or annealed with it, so an impurity that was there during growth may be bonded otherwise. The search can move the defect by a bond or more, and to another place at each charge. Our plane-wave PAW DFT code relaxed each charge at fixed volume and spin, first in r²SCAN (500 eV) from distorted starts and from the neighbouring charges' structures, and then in HSE06 (450 eV) from the best of those, at the k-point (¼, ¼, ¼), with Γ too for the band edges. Spin–orbit coupling and zero-point motion are left out. Charged cells have Kumagai and Oba's correction, and vertical levels that of Gake et al., both in our own code, with the film's dielectric constants from perturbation theory in r²SCAN, at Γ in one to three of its cells.", "known_error": "In our tests, mostly on vacancies, H and main-group guests in oxides and nitrides, a site's thermodynamic level in HSE06 moved by 0.05 eV in VASP at the same structures (root mean square), by 0.2 in a cell four times as large, and by 0.2 with 60% more starts, which moved a mean of six sites by 0.1. Most hardly moved, and a few by 1 eV or more. Those starts moved HSE06's vertical levels by 0.4 eV, and formation energies in both HSE06 and r²SCAN by 0.2, apart from two sites in Si₃N₄. Where we compared them, HSE06's gaps of such cells lay from about 1.5 eV under measured ones (SiO₂ and AlN) to about 1 over (Nb₂O₅), so whether a level near an edge is in a real film's gap isn't settled.", "check_against_measurements": "In HSE06, eleven vertical levels in amorphous oxides were 0.9 eV from measured absorption, photoemission and detrapping energies (root mean square), which misses our bar of 0.6, though an absorption also has the attraction that these leave out. The error in a change was 1.2 eV, against 2.1 for predicting none. HSE06's thermodynamic levels in two silicate glasses failed against redox potentials in melts: under 80% of pairs were in order, and changes were worse than predicting none. A melt compensates each charge and these cells don't, and the errors follow the defect's charge, by about 1 eV for each unit.", "definitions": "A level is the Fermi level at which two relaxed charges are equal in energy, whatever barrier lies between them. A vertical level keeps the atoms of its first charge, and has no attraction between electron and hole. Each method's edges are its own highest filled and lowest empty levels of the same cell with nothing added. They can be tail states, and they and the film's own traps can lie on the miscoordinated atoms that a fast quench leaves. U is the level at which a charge gains an electron less that at which it loses one. It is given only at sites where every carrier is on or beside the defect, and the spin on the Co changes in both steps with no bond between anions made or broken, so its mean needn't be the difference of the mean levels. A carrier counts as spread if under about half of it lies in a sphere of 15 atoms' volume. So small a cell can't hold a shallow, hydrogen-like state. A state with no unpaired electron is spin-restricted. Each method has its own state of each charge, which is the lowest that it found, except that one with a spread carrier has to be 0.7 eV lower to count, and one with a carrier trapped elsewhere 0.5 eV. Charges that weren't tried can be lower, as the film itself can trap further carriers. A bond is any contact within 0.45 Å of the covalent radii's sum that no third atom bridges at over 80°. Formation energies have the Fermi level at the method's own valence edge, and exchange atoms with fcc Co. They leave out what the glass itself gained, where undoing the defect shows a gain. If the Co held all the change, its formal valence would be the charge. An atom's spin or share is that in its Voronoi cell.", "charges_tried": ["+4", "+3", "+2", "+1", "0"], "site": "5 of 6", "place_angstrom": [3.54, 8.04, 9.54], "the_host_cells_atoms_by_number_of_bonds_in_r2scan": {"O": {"3": 44, "4": 19}, "Sn": {"5": 6, "6": 15}, "Zn": {"3": 1, "4": 15, "5": 5}}, "structure_before_relaxing_made_from_the_r2scan_host": {"lattice_angstrom": [[10.829, -0.054, -0.116], [-0.051, 10.991, 0.168], [-0.115, 0.17, 10.831]], "positions_angstrom": {"O1": [5.59, 1.34, 6.99], "O2": [10.02, 7.13, 3.83], "O3": [5.53, 1.42, 10.45], "O4": [0.97, 8.15, 5.74], "O5": [3.1, 6.61, 8.19], "O6": [7.96, 2.64, 5.92], "O7": [8.58, 5.85, 9.74], "O8": [3.0, 1.12, 8.79], "O9": [9.78, 3.94, 2.46], "O10": [4.75, 8.95, 3.37], "O11": [2.29, 5.01, 5.63], "O12": [2.45, 0.02, 1.31], "O13": [3.14, 5.42, 10.56], "O14": [0.18, 4.65, 10.52], "O15": [4.3, 9.68, 7.27], "O16": [6.32, 9.38, 0.71], "O17": [3.99, 10.98, 5.03], "O18": [1.65, 11.0, 6.86], "O19": [8.86, 8.48, 10.56], "O20": [10.04, 9.82, 4.89], "O21": [0.06, 1.63, 1.02], "O22": [8.53, 11.06, 10.57], "O23": [6.7, 10.26, 5.08], "O24": [7.37, 0.75, 2.51], "O25": [5.36, 3.75, 1.13], "O26": [0.18, 2.15, 6.53], "O27": [10.34, 6.23, 1.42], "O28": [4.1, 4.98, 3.24], "O29": [10.47, 1.85, 9.08], "O30": [9.43, 8.11, 7.89], "O31": [7.02, 9.9, 8.58], "O32": [8.67, 6.55, 5.96], "O33": [-0.08, 9.27, 1.86], "O34": [9.08, 0.14, 7.23], "O35": [9.76, 4.13, 7.56], "O36": [1.73, 3.93, 8.41], "O37": [1.72, 7.09, 3.13], "O38": [7.68, 6.02, 1.39], "O39": [1.74, 1.89, 4.02], "O40": [0.34, 10.25, 9.75], "O41": [8.08, 3.14, 0.38], "O42": [8.03, 9.15, 2.89], "O43": [6.97, 3.7, 3.3], "O44": [9.81, 1.39, 3.95], "O45": [5.64, 7.29, 9.68], "O46": [4.26, 2.4, 3.42], "O47": [1.15, 7.55, 10.08], "O48": [1.65, 4.16, 2.46], "O49": [5.39, 4.43, 5.74], "O50": [2.81, 2.67, 11.07], "O51": [6.69, 6.54, 3.9], "O52": [7.55, 2.42, 8.59], "O53": [7.12, 5.17, 7.52], "O54": [5.1, 3.88, 8.73], "O55": [4.78, 6.73, 1.62], "O56": [3.26, 2.58, 6.41], "O57": [4.83, 0.5, 1.97], "O58": [1.57, 10.34, 3.98], "O59": [0.53, 6.11, 7.54], "O60": [10.59, 4.4, 4.78], "O61": [3.67, 9.74, 10.33], "O62": [3.77, 7.46, 5.21], "O63": [6.07, 7.85, 6.53], "Sn64": [9.12, 9.78, 8.98], "Sn65": [6.37, 3.23, 7.13], "Sn66": [3.69, 0.75, 10.75], "Sn67": [3.3, 4.15, 1.37], "Sn68": [0.3, 5.53, 3.24], "Sn69": [3.69, 3.75, 4.83], "Sn70": [9.11, 6.01, 7.84], "Sn71": [0.68, 4.13, 6.64], "Sn72": [3.1, 0.59, 3.19], "Sn73": [9.31, 4.73, 0.6], "Sn74": [6.05, 5.35, 2.4], "Sn75": [2.3, 6.93, 6.41], "Sn76": [0.51, 0.6, 5.14], "Sn77": [6.04, 2.21, 2.37], "Sn78": [6.69, 6.14, 5.83], "Sn79": [0.55, 8.67, 3.74], "Sn80": [3.68, 0.59, 6.79], "Sn81": [4.95, 9.14, 5.39], "Sn82": [1.51, 5.75, 9.39], "Sn83": [6.21, 10.0, 2.59], "Sn84": [9.23, 2.17, 7.5], "Zn85": [6.58, 10.94, 10.15], "Zn86": [8.8, 9.61, 1.2], "Zn87": [7.02, 11.01, 6.89], "Zn88": [3.4, 3.05, 8.45], "Zn89": [4.63, 5.74, 9.18], "Zn90": [8.48, 10.83, 4.2], "Zn91": [3.67, 7.14, 3.21], "Zn92": [6.38, 3.17, 10.1], "Zn93": [0.3, 2.49, 2.72], "Zn94": [9.81, 8.19, 5.99], "Zn95": [5.59, 8.6, 8.3], "Zn96": [10.76, 7.73, 0.39], "Zn97": [8.34, 7.21, 2.96], "Zn98": [9.13, 1.87, 10.69], "Zn99": [0.98, 0.76, 8.34], "Zn100": [8.88, 3.23, 4.21], "Zn101": [0.57, 10.82, 0.89], "Zn102": [7.39, 7.23, 10.49], "Zn103": [1.99, 9.17, 9.72], "Zn104": [4.83, 8.13, 0.33], "Zn105": [0.9, 2.86, 10.41], "Co106": [3.54, 8.04, 9.54]}}, "gap_in_hse06_ev": 2.44, "gap_in_r2scan_ev": 1.25, "levels": [{"charges": "+4/+3", "above_valence_edge_in_hse06_ev": -0.16, "below_conduction_edge_in_hse06_ev": 2.6, "above_valence_edge_in_r2scan_ev": -0.35, "notes_on_hse06": ["Here it lies below the valence edge, so charge +4 is at best metastable."]}, {"charges": "+3/+2", "above_valence_edge_in_hse06_ev": 1.19, "below_conduction_edge_in_hse06_ev": 1.25, "above_valence_edge_in_r2scan_ev": 0.76}, {"charges": "+2/+1", "above_valence_edge_in_hse06_ev": null, "below_conduction_edge_in_hse06_ev": null, "notes_on_hse06": ["Here there is no value, as a carrier is spread over the cell at charge +1."]}, {"charges": "+1/0", "above_valence_edge_in_hse06_ev": null, "below_conduction_edge_in_hse06_ev": null, "notes_on_hse06": ["Here there is no value, as a carrier is spread over the cell at charge +1 and 0."]}], "vertical_levels": [{"from_charge": "+4", "to_charge": "+3", "above_valence_edge_in_hse06_ev": 1.02, "below_conduction_edge_in_hse06_ev": 1.42}, {"from_charge": "+3", "to_charge": "+2", "above_valence_edge_in_hse06_ev": 2.14, "below_conduction_edge_in_hse06_ev": 0.3}, {"from_charge": "+2", "to_charge": "+3", "above_valence_edge_in_hse06_ev": 0.2, "below_conduction_edge_in_hse06_ev": 2.24}], "u_by_charge_in_hse06_ev": {"+3": 1.35}, "states_in_hse06": [{"charge": "+4", "unpaired_electrons": 3, "carriers": "on or beside the defect", "formation_energy_in_r2scan_ev": -3.72, "correction_included_in_hse06_ev": 2.34, "bonds_of_the_added_Co": "O at 1.72, O at 1.76, O at 1.80, O at 1.85 Å", "atoms_with_most_spin": [{"atom": "Co106", "spin": 2.46}, {"atom": "O47", "spin": 0.23, "from_the_added_atom_angstrom": 1.8, "bonds": "Co at 1.76, Zn at 1.95, Sn at 2.13 Å"}, {"atom": "O61", "spin": 0.17, "from_the_added_atom_angstrom": 1.7, "bonds": "Co at 1.72, Zn at 1.99, Sn at 2.38 Å"}], "other_minima": [{"uncorrected_energy_over_this_in_hse06_ev": -0.37, "unpaired_electrons": 5, "carriers": "some trapped elsewhere in the film"}], "unpaired_electrons_tried_in_either_method": [1, 3, 5], "starts": {"HSE06": 2, "r²SCAN": 35}, "largest_force_ev_per_angstrom": 0.025, "relaxed_positions_of_atoms_that_moved_over_0.15_angstrom": {"O3": [5.53, 1.51, 10.87], "O4": [1.4, 8.28, 5.82], "O8": [3.13, 1.14, 8.72], "O10": [4.86, 8.86, 3.52], "O12": [1.81, -0.2, -0.11], "O16": [6.14, 9.36, 0.52], "O17": [4.15, 10.9, 5.07], "O20": [10.23, 9.86, 5.08], "O23": [7.07, 9.98, 5.39], "O24": [6.93, 0.64, 2.64], "O25": [5.35, 3.91, 1.01], "O30": [9.3, 8.28, 7.69], "O32": [8.48, 6.56, 5.89], "O33": [-0.13, 9.22, 2.0], "O37": [1.75, 7.11, 3.35], "O39": [1.87, 1.98, 4.05], "O40": [0.35, 9.91, 8.93], "O42": [7.88, 9.2, 2.84], "O46": [4.4, 2.3, 3.2], "O47": [1.29, 7.72, 10.14], "O50": [2.72, 2.57, 11.28], "O56": [3.32, 2.47, 6.29], "O57": [4.12, -0.09, 1.74], "O58": [1.5, 10.51, 3.58], "O61": [3.48, 9.52, 10.24], "O62": [4.12, 7.2, 5.3], "O63": [6.25, 7.82, 6.63], "Sn69": [3.67, 3.63, 4.71], "Sn72": [3.24, 0.63, 3.36], "Sn75": [2.51, 6.8, 6.36], "Sn76": [0.5, 0.75, 5.08], "Sn77": [6.19, 2.34, 2.03], "Sn78": [6.5, 6.02, 5.8], "Sn79": [0.54, 8.66, 3.93], "Sn81": [5.11, 9.06, 5.47], "Sn83": [6.0, 9.9, 2.37], "Zn87": [7.06, 11.14, 7.0], "Zn88": [3.39, 3.11, 8.2], "Zn93": [0.34, 2.69, 2.74], "Zn94": [8.22, 8.52, 6.05], "Zn101": [0.64, 10.92, 1.69], "Zn103": [0.21, 9.1, 7.06], "Zn104": [4.73, 7.95, 0.24], "Co106": [1.78, 9.4, 9.99]}}, {"charge": "+3", "unpaired_electrons": 4, "carriers": "on or beside the defect", "lowest_of_the_charges_tried_at_fermi_levels": "below 1.19 eV", "formation_energy_in_r2scan_ev": -4.08, "correction_included_in_hse06_ev": 1.42, "bonds_of_the_added_Co": "O at 1.81, O at 1.85, O at 1.90, O at 1.98 Å", "atoms_with_most_spin": [{"atom": "Co106", "spin": 3.14}, {"atom": "O47", "spin": 0.23, "from_the_added_atom_angstrom": 1.8, "bonds": "Co at 1.81, Zn at 1.92, Sn at 2.06 Å"}, {"atom": "O61", "spin": 0.23, "from_the_added_atom_angstrom": 1.9, "bonds": "Co at 1.85, Zn at 1.98, Sn at 2.18 Å"}, {"atom": "O12", "spin": 0.17, "from_the_added_atom_angstrom": 1.9, "bonds": "Co at 1.90, Zn at 1.92, Sn at 2.02 Å"}], "other_minima": [{"uncorrected_energy_over_this_in_hse06_ev": 0.1, "unpaired_electrons": 2}], "unpaired_electrons_tried_in_either_method": [0, 2, 4], "starts": {"HSE06": 2, "r²SCAN": 50}, "largest_force_ev_per_angstrom": 0.017, "relaxed_positions_of_atoms_that_moved_over_0.15_angstrom": {"O3": [5.54, 1.49, 10.85], "O4": [1.4, 8.28, 5.81], "O10": [4.88, 8.85, 3.54], "O12": [1.85, -0.28, -0.04], "O17": [4.18, 10.94, 5.05], "O18": [1.7, 11.04, 6.69], "O20": [10.25, 9.88, 5.08], "O23": [7.05, 10.0, 5.41], "O24": [6.96, 0.67, 2.66], "O25": [5.36, 3.92, 0.99], "O30": [9.26, 8.25, 7.69], "O32": [8.45, 6.57, 5.88], "O33": [-0.16, 9.22, 2.03], "O37": [1.75, 7.13, 3.32], "O39": [1.89, 1.99, 4.04], "O40": [0.35, 9.9, 8.85], "O46": [4.39, 2.33, 3.13], "O47": [1.27, 7.64, 10.19], "O50": [2.73, 2.5, 11.29], "O56": [3.33, 2.51, 6.28], "O57": [4.19, -0.11, 1.76], "O58": [1.52, 10.52, 3.58], "O61": [3.72, 9.65, 10.1], "O62": [4.11, 7.19, 5.31], "O63": [6.21, 7.83, 6.66], "Sn69": [3.66, 3.64, 4.69], "Sn72": [3.26, 0.65, 3.34], "Sn75": [2.5, 6.8, 6.39], "Sn76": [0.53, 0.77, 5.07], "Sn77": [6.25, 2.35, 1.98], "Sn78": [6.45, 6.05, 5.8], "Sn79": [0.54, 8.67, 3.92], "Sn81": [5.09, 9.07, 5.48], "Sn83": [6.03, 9.92, 2.43], "Zn87": [7.04, 11.13, 7.03], "Zn88": [3.37, 3.12, 8.22], "Zn93": [0.32, 2.68, 2.74], "Zn94": [8.17, 8.52, 6.09], "Zn95": [5.52, 8.65, 8.42], "Zn101": [0.65, 10.91, 1.65], "Zn103": [0.19, 9.09, 7.04], "Co106": [1.91, 9.31, 9.91]}}, {"charge": "+2", "unpaired_electrons": 3, "carriers": "on or beside the defect", "lowest_of_the_charges_tried_at_fermi_levels": "above 1.19 eV", "formation_energy_in_r2scan_ev": -3.32, "correction_included_in_hse06_ev": 0.71, "bonds_of_the_added_Co": "O at 1.89, O at 1.96, O at 2.02, O at 2.07 Å", "atoms_with_most_spin": [{"atom": "Co106", "spin": 2.72}], "unpaired_electrons_tried_in_either_method": [1, 3], "starts": {"HSE06": 1, "r²SCAN": 25}, "largest_force_ev_per_angstrom": 0.015, "relaxed_positions_of_atoms_that_moved_over_0.15_angstrom": {"O3": [5.57, 1.46, 10.89], "O4": [1.47, 8.33, 5.79], "O8": [3.11, 1.19, 8.71], "O10": [4.87, 8.83, 3.6], "O12": [1.87, -0.25, -0.11], "O13": [3.07, 5.24, 10.54], "O17": [4.15, 10.95, 5.07], "O18": [1.67, 11.09, 6.74], "O20": [10.26, 9.88, 5.09], "O23": [7.02, 10.0, 5.43], "O24": [6.98, 0.66, 2.71], "O25": [5.37, 3.91, 0.99], "O30": [9.21, 8.17, 7.68], "O31": [6.95, 9.94, 8.71], "O32": [8.31, 6.55, 5.84], "O33": [-0.14, 9.2, 2.01], "O37": [1.76, 7.12, 3.32], "O39": [1.91, 2.0, 4.06], "O40": [0.26, 9.86, 8.8], "O41": [7.99, 3.03, 0.49], "O46": [4.39, 2.32, 3.13], "O47": [1.29, 7.53, 10.18], "O49": [5.31, 4.29, 5.65], "O50": [2.74, 2.46, 11.33], "O53": [6.94, 5.16, 7.47], "O57": [4.22, -0.15, 1.78], "O58": [1.52, 10.53, 3.57], "O61": [3.9, 9.69, 10.1], "O62": [4.14, 7.11, 5.36], "O63": [6.17, 7.87, 6.73], "Sn69": [3.62, 3.61, 4.67], "Sn70": [8.86, 6.01, 7.71], "Sn72": [3.26, 0.64, 3.33], "Sn75": [2.46, 6.77, 6.42], "Sn76": [0.53, 0.79, 5.1], "Sn77": [6.29, 2.33, 1.97], "Sn78": [6.27, 6.1, 5.81], "Sn79": [0.56, 8.68, 3.91], "Sn81": [5.06, 9.09, 5.53], "Sn83": [6.06, 9.89, 2.5], "Zn85": [6.59, 10.98, 10.31], "Zn86": [8.79, 9.46, 1.25], "Zn87": [7.01, 11.13, 7.07], "Zn88": [3.35, 3.13, 8.25], "Zn93": [0.31, 2.66, 2.74], "Zn94": [8.08, 8.5, 6.11], "Zn95": [5.37, 8.74, 8.55], "Zn97": [8.31, 7.21, 3.21], "Zn99": [1.05, 0.7, 8.47], "Zn101": [0.68, 10.88, 1.59], "Zn103": [0.18, 9.06, 7.02], "Co106": [1.94, 9.28, 9.84]}}, {"charge": "+1", "unpaired_electrons": 4, "carriers": "some spread over the cell", "bonds_of_the_added_Co": "O at 1.89, O at 1.95, O at 2.01, O at 2.06 Å", "atoms_with_most_spin": [{"atom": "Co106", "spin": 2.72}], "other_minima": [{"uncorrected_energy_over_this_in_hse06_ev": 0.0, "unpaired_electrons": 2}], "unpaired_electrons_tried_in_either_method": [0, 2, 4], "starts": {"HSE06": 6, "r²SCAN": 33}, "largest_force_ev_per_angstrom": 0.028, "relaxed_positions_of_atoms_that_moved_over_0.15_angstrom": {"O3": [5.57, 1.47, 10.86], "O4": [1.43, 8.32, 5.79], "O8": [3.1, 1.19, 8.7], "O10": [4.87, 8.83, 3.58], "O12": [1.89, -0.26, -0.09], "O13": [3.07, 5.26, 10.55], "O17": [4.16, 10.96, 5.06], "O18": [1.67, 11.07, 6.72], "O20": [10.25, 9.89, 5.07], "O23": [7.01, 10.0, 5.43], "O24": [6.99, 0.66, 2.72], "O25": [5.39, 3.93, 0.99], "O30": [9.22, 8.21, 7.67], "O32": [8.37, 6.57, 5.85], "O33": [-0.15, 9.21, 2.01], "O37": [1.76, 7.13, 3.31], "O39": [1.89, 1.99, 4.05], "O40": [0.27, 9.88, 8.81], "O41": [8.0, 3.05, 0.49], "O46": [4.39, 2.34, 3.12], "O47": [1.28, 7.54, 10.19], "O49": [5.32, 4.31, 5.67], "O50": [2.75, 2.47, 11.31], "O57": [4.24, -0.14, 1.77], "O58": [1.53, 10.52, 3.57], "O61": [3.9, 9.69, 10.08], "O62": [4.12, 7.15, 5.35], "O63": [6.18, 7.86, 6.72], "Sn69": [3.64, 3.64, 4.68], "Sn70": [8.98, 6.03, 7.69], "Sn72": [3.27, 0.65, 3.31], "Sn75": [2.46, 6.79, 6.41], "Sn76": [0.53, 0.79, 5.09], "Sn77": [6.31, 2.35, 1.98], "Sn78": [6.35, 6.09, 5.82], "Sn79": [0.55, 8.68, 3.91], "Sn81": [5.06, 9.08, 5.52], "Sn83": [6.06, 9.91, 2.49], "Zn85": [6.6, 11.0, 10.29], "Zn87": [7.01, 11.13, 7.06], "Zn88": [3.36, 3.13, 8.24], "Zn93": [0.32, 2.67, 2.74], "Zn94": [8.1, 8.52, 6.11], "Zn95": [5.38, 8.75, 8.54], "Zn97": [8.32, 7.23, 3.18], "Zn101": [0.7, 10.88, 1.6], "Zn103": [0.17, 9.1, 7.02], "Co106": [1.94, 9.28, 9.85]}}, {"charge": "0", "unpaired_electrons": 3, "carriers": "some spread over the cell", "bonds_of_the_added_Co": "O at 1.89, O at 1.95, O at 2.01, O at 2.06 Å", "atoms_with_most_spin": [{"atom": "Co106", "spin": 2.71}], "unpaired_electrons_tried_in_either_method": [1, 3], "starts": {"HSE06": 2, "r²SCAN": 33}, "largest_force_ev_per_angstrom": 0.025, "relaxed_positions_of_atoms_that_moved_over_0.15_angstrom": {"O3": [5.56, 1.45, 10.82], "O4": [1.43, 8.32, 5.78], "O8": [3.09, 1.18, 8.69], "O10": [4.86, 8.83, 3.58], "O12": [1.89, -0.27, -0.09], "O13": [3.08, 5.26, 10.55], "O16": [6.43, 9.27, 0.68], "O17": [4.16, 10.96, 5.05], "O18": [1.66, 11.06, 6.71], "O20": [10.24, 9.89, 5.06], "O23": [7.02, 10.0, 5.42], "O24": [7.01, 0.64, 2.73], "O25": [5.4, 3.94, 0.97], "O30": [9.23, 8.22, 7.66], "O32": [8.37, 6.57, 5.84], "O33": [-0.15, 9.21, 2.0], "O37": [1.77, 7.13, 3.3], "O39": [1.89, 1.99, 4.04], "O40": [0.27, 9.88, 8.8], "O41": [8.01, 3.04, 0.49], "O46": [4.4, 2.35, 3.09], "O47": [1.28, 7.54, 10.19], "O49": [5.32, 4.31, 5.67], "O50": [2.76, 2.46, 11.29], "O57": [4.24, -0.16, 1.76], "O58": [1.53, 10.51, 3.56], "O61": [3.91, 9.68, 10.05], "O62": [4.13, 7.14, 5.35], "O63": [6.19, 7.87, 6.72], "Sn66": [3.63, 0.64, 10.65], "Sn69": [3.63, 3.64, 4.67], "Sn70": [8.98, 6.03, 7.69], "Sn72": [3.27, 0.65, 3.29], "Sn75": [2.47, 6.79, 6.41], "Sn76": [0.53, 0.78, 5.07], "Sn77": [6.34, 2.36, 1.99], "Sn78": [6.34, 6.09, 5.81], "Sn79": [0.56, 8.68, 3.9], "Sn81": [5.07, 9.08, 5.51], "Sn83": [6.06, 9.89, 2.48], "Zn87": [7.01, 11.13, 7.05], "Zn88": [3.37, 3.12, 8.24], "Zn93": [0.33, 2.66, 2.74], "Zn94": [8.11, 8.52, 6.09], "Zn95": [5.38, 8.74, 8.53], "Zn97": [8.33, 7.22, 3.18], "Zn101": [0.71, 10.88, 1.6], "Zn103": [0.18, 9.11, 7.0], "Co106": [1.95, 9.28, 9.83]}}]}